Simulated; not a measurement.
{"layers_of": "SiH3", "formula": "SiH3", "series": "Only the coverage changes.", "face": "Ru(10-11)", "about": "Part of a network of reactions for the thermal atomic layer deposition of Ru on itself. The slab was cut from the crystal at rev-vdW-DF2's lattice (a = 2.711, c = 4.276 Å), and is 6.5 Å thick, with its lowest 50% of atoms held. In rev-vdW-DF2 its surface energy is 10% above that of the lowest face that was tried, (0001). In rev-vdW-DF2's tests of this slab with Cl, CO and an adatom, a finer k-mesh than the energies' moved an energy of adsorption by up to 0.02 eV (1.0%), a wider cell (where the site was the same) by 0.008 eV (0.4%), and more held layers by 0.09 eV (4.8%), where the percentages are of those energies' mean size.", "method": "Plane-wave PAW DFT in our DFT code. rev-vdW-DF2 made the structures and vibrations, from starts that learned potentials proposed, and r²SCAN+rVV10, optB88-vdW and RPBE are single points on those structures. optB88-vdW is close kin to rev-vdW-DF2, so their agreement shows little. RPBE has no dispersion, so it binds large fragments too weakly, to the slab and to each other. A star marks what is adsorbed. Energies are electronic, with no zero-point energy unless they say so. PET-MAD ran with D3 dispersion. The slab is Ru56, with its lowest 28 atoms held, in a cell of 0.93 nm² by 22.5 Å, with a dipole correction. Its k-mesh is 2×2 shifted for structures and 3×3 for energies, which are extrapolated from a Gaussian smearing of 0.2 eV. Each energy had a search for lower electronic states. rev-vdW-DF2's also tested for a magnet, and the other methods have spin only where it found one. Each layer is the lowest that was found with every copy whole and touching the slab, and with no atom of the slab over about 1.8 Å from its site. It has to repeat with the cell, so an order that doesn't fit is missed. Copies may not come within bonding distance, of about 1.25 single bonds, except by metal, Si or B atoms, or as bare P. Nothing here tests a layer against breaking up, or against a compound of the film.", "known_errors": ["Against 9 binding energies of H, O and small molecules on Ru, Rh and Ir, derived from measurements, the mean absolute error was 0.33 eV (29% of the mean size) in rev-vdW-DF2, 0.49 (43%) in r²SCAN+rVV10, 0.33 (29%) in optB88-vdW and 0.29 (25%) in RPBE. In rev-vdW-DF2, all of them were too strong. RPBE's error is mostly that of NH₃ and two alkanes, which it binds too weakly or not at all. In rev-vdW-DF2, 7 differences between them of over 0.2 eV (0.61 on average) were 25% off, and 100% had the right sign. So rev-vdW-DF2 missed our pass mark (0.2 eV and 25%, with differences under 50% off and 85% right in sign). Trends between faces are barely tested. No measured case had a halogen, a precursor or a large ligand, or was on Mo or a compound.", "Against the 7 densest layers seen in vacuum on Ru and Rh, the mean absolute error was 0.10 of a layer (17% of the mean size) in rev-vdW-DF2, 0.14 (23%) in r²SCAN+rVV10, 0.10 (17%) in optB88-vdW and 0.08 (14%) in RPBE. Ours end where one more molecule binds by under 30 kT, partly at assumed temperatures, and Cl's and Br's were 56% and 31% too dense in rev-vdW-DF2, though slow sticking may limit the measured ones. Against 2 measured falls of binding with coverage on Ru, the mean absolute error was 0.18 eV (41% of the mean size) in rev-vdW-DF2, 0.15 (34%) in r²SCAN+rVV10, 0.18 (40%) in optB88-vdW and 0.07 (16%) in RPBE. So rev-vdW-DF2 met our pass mark (20% in the layers, and 0.2 eV and 50% in the falls). No measured case was of a large ligand, or on Mo or a compound.", "For 42 random fragments and faces, a search twice as long from another seed differed by 0.010 eV a copy on average over 216 counts (4% of their mean change with coverage), and 0.24 at worst, where no atom of the slab had moved by over 0.8 Å. Where one had, it was 0.037 eV a copy on average over 69 counts (11% of their mean change with coverage), and 0.23 at worst.", "In 54 random cases with no spin in the narrower cells, VASP's r²SCAN+rVV10 gave the changes in a copy's mean energy with coverage within 0.011 eV of this program's on average (2.4% of their mean size), and 0.05 eV at worst."], "search": "At each count the learned potential PET-MAD began 80 to 112 relaxations, of ordered and random arrangements and of changes to the lowest. Another learned potential also ranked the lowest, with short anneals. DFT relaxed up to 7 of each count, and a lower one may exist.", "reaction": "SiH4(g) → SiH3* + 0.5 H2(g)", "how_to_read": "A further copy's energy is the mean for those added since the row before. Structures have z from the clean slab's highest atom, and leave out H. Distances between copies leave out H. Only the last listed copy vibrates, with everything else still, and it needn't be a typical one.", "clean_face_in_rev-vdW-DF2": {"sides_Å": [[9.76, 0.0], [-4.88, 9.49]], "repeats_of_its_smallest_cell": 7, "work_function_eV": 5.2, "highest_atoms_Å": "Ru 1.23 8.14 -2.28; Ru 1.23 5.43 -2.28; Ru 6.10 6.79 -2.28; Ru 1.23 2.72 -2.28; Ru 6.10 4.07 -2.28; Ru 1.23 0.01 -2.28; Ru 6.10 1.36 -2.28; Ru 3.48 6.78 -1.94; Ru 3.48 4.07 -1.94; Ru -1.40 5.43 -1.94; Ru 3.48 1.36 -1.94; Ru -1.40 2.72 -1.94; Ru -1.40 8.14 -1.94; Ru 8.35 0.00 -1.94; Ru 0.13 6.78 -0.28; Ru 0.13 4.07 -0.28; Ru 5.01 5.43 -0.28; Ru 0.13 1.36 -0.29; Ru 5.01 2.72 -0.28; Ru 5.01 8.14 -0.29; Ru 5.01 0.01 -0.28; Ru 2.35 8.14 0.00; Ru 2.35 5.43 0.00; Ru -2.53 6.78 0.00; Ru 2.35 2.72 0.00; Ru 7.22 4.07 0.00; Ru 2.35 0.01 0.00; Ru 7.22 1.36 0.00"}, "layers": [{"copies": 1, "per_nm²": 1.1, "each_further_copy_eV": {"rev-vdW-DF2": -2.59, "r²SCAN+rVV10": -2.95, "optB88-vdW": -2.4, "RPBE": -1.98, "range": "0.97 eV, 39% of their mean size (0.55 eV without RPBE)", "signs": "agree"}, "in_rev-vdW-DF2": {"copies_by_their_bonds": {"H to 1 Ru (×2); Si to 3 Ru": 1}, "bonds_to_the_slab_Å": {"H–Ru": "1.72 to 1.73", "Si–Ru": "2.35 to 2.41"}, "mean_bader_charge_e": 0.16, "work_function_eV": 4.97, "largest_move_of_a_slab_atom_Å": 0.13, "the_last_copy's_wavenumbers_cm-1": "180 186 356 360 402 515 590 900 925 1602 1613 2144", "structure_Å": "Si 6.24 5.43 1.71"}}, {"copies": 2, "per_nm²": 2.2, "each_further_copy_eV": {"rev-vdW-DF2": -2.5, "r²SCAN+rVV10": -2.84, "optB88-vdW": -2.3, "RPBE": -1.84, "range": "1.00 eV, 42% of their mean size (0.54 eV without RPBE)", "signs": "agree"}, "mean_of_all_copies_eV": {"rev-vdW-DF2": -2.55, "r²SCAN+rVV10": -2.89, "optB88-vdW": -2.35, "RPBE": -1.91}, "in_rev-vdW-DF2": {"copies_by_their_bonds": {"H to 1 Ru (×2); Si to 3 Ru": 2}, "bonds_to_the_slab_Å": {"H–Ru": "1.73", "Si–Ru": "2.35 to 2.41"}, "to_the_nearest_other_copy_Å": "5.06", "mean_bader_charge_e": 0.14, "work_function_eV": 4.78, "largest_move_of_a_slab_atom_Å": 0.13, "the_last_copy's_wavenumbers_cm-1": "180 184 352 363 403 508 590 920 951 1580 1591 2141", "structure_Å": "Si 1.37 1.36 1.71; Si 1.37 9.50 1.71"}}, {"copies": 3, "per_nm²": 3.2, "each_further_copy_eV": {"rev-vdW-DF2": -2.39, "r²SCAN+rVV10": -2.73, "optB88-vdW": -2.17, "RPBE": -1.66, "range": "1.07 eV, 48% of their mean size (0.56 eV without RPBE)", "signs": "agree"}, "mean_of_all_copies_eV": {"rev-vdW-DF2": -2.5, "r²SCAN+rVV10": -2.84, "optB88-vdW": -2.29, "RPBE": -1.83}, "in_rev-vdW-DF2": {"copies_by_their_bonds": {"H to 1 Ru (×2); Si to 3 Ru": 3}, "bonds_to_the_slab_Å": {"H–Ru": "1.69 to 1.74", "Si–Ru": "2.34 to 2.42"}, "to_the_nearest_other_copy_Å": "4.08 to 4.94", "mean_bader_charge_e": 0.15, "work_function_eV": 4.58, "largest_move_of_a_slab_atom_Å": 0.15, "the_last_copy's_wavenumbers_cm-1": "181 186 354 368 413 503 589 951 958 1568 1576 2134", "structure_Å": "Si 5.52 6.84 1.61; Si 1.33 1.38 1.71; Si 1.35 9.50 1.71"}}, {"copies": 4, "per_nm²": 4.3, "each_further_copy_eV": {"rev-vdW-DF2": -2.3, "r²SCAN+rVV10": -2.59, "optB88-vdW": -2.1, "RPBE": -1.52, "range": "1.07 eV, 50% of their mean size (0.49 eV without RPBE)", "signs": "agree"}, "mean_of_all_copies_eV": {"rev-vdW-DF2": -2.45, "r²SCAN+rVV10": -2.78, "optB88-vdW": -2.24, "RPBE": -1.75}, "in_rev-vdW-DF2": {"copies_by_their_bonds": {"H to 1 Ru (×2); Si to 3 Ru": 4}, "bonds_to_the_slab_Å": {"H–Ru": "1.70 to 1.75", "Si–Ru": "2.33 to 2.44"}, "to_the_nearest_other_copy_Å": "4.00 to 4.31", "mean_bader_charge_e": 0.14, "work_function_eV": 4.45, "largest_move_of_a_slab_atom_Å": 0.13, "the_last_copy's_wavenumbers_cm-1": "180 204 362 408 442 509 571 837 940 1576 1660 2114", "structure_Å": "Si 1.36 1.41 1.71; Si 1.29 6.77 1.71; Si 6.21 2.71 1.71; Si 5.53 6.65 1.61"}}, {"copies": 5, "per_nm²": 5.4, "each_further_copy_eV": {"rev-vdW-DF2": -1.52, "r²SCAN+rVV10": -1.68, "optB88-vdW": -1.37, "RPBE": -0.67, "range": "1.01 eV, 77% of their mean size (0.31 eV without RPBE)", "signs": "agree"}, "mean_of_all_copies_eV": {"rev-vdW-DF2": -2.26, "r²SCAN+rVV10": -2.56, "optB88-vdW": -2.07, "RPBE": -1.53}, "in_rev-vdW-DF2": {"copies_by_their_bonds": {"H to 1 Ru (×2); Si to 3 Ru": 4, "H to 1 Ru; Si to 2 Ru": 1}, "bonds_to_the_slab_Å": {"H–Ru": "1.69 to 1.75", "Si–Ru": "2.32 to 2.47"}, "to_the_nearest_other_copy_Å": "3.52 to 4.21", "mean_bader_charge_e": 0.15, "work_function_eV": 4.52, "largest_move_of_a_slab_atom_Å": 0.11, "the_last_copy_is_bonded": "H to 1 Ru (×2); Si to 3 Ru", "the_last_copy's_wavenumbers_cm-1": "179 205 364 461 475 506 568 848 981 1554 1646 2118", "structure_Å": "Si 1.34 9.51 1.71; Si -4.26 9.58 1.60; Si 1.31 4.04 1.71; Si -0.90 6.77 1.93; Si 5.52 4.21 1.62"}}, {"copies": 6, "per_nm²": 6.5, "each_further_copy_eV": {"rev-vdW-DF2": 0.67, "r²SCAN+rVV10": 0.74, "optB88-vdW": 0.65, "RPBE": 1.37, "range": "0.72 eV, 84% of their mean size (0.09 eV without RPBE)", "signs": "agree"}, "mean_of_all_copies_eV": {"rev-vdW-DF2": -1.77, "r²SCAN+rVV10": -2.01, "optB88-vdW": -1.62, "RPBE": -1.05}, "in_rev-vdW-DF2": {"copies_by_their_bonds": {"H to 1 Ru (×2); Si to 3 Ru": 4, "Si to 1 Ru": 2}, "bonds_to_the_slab_Å": {"H–Ru": "1.70 to 1.75", "Si–Ru": "2.33 to 2.48"}, "to_the_nearest_other_copy_Å": "3.19 to 4.02", "mean_bader_charge_e": 0.14, "work_function_eV": 4.94, "largest_move_of_a_slab_atom_Å": 0.1, "the_last_copy_is_bonded": "Si to 1 Ru", "the_last_copy's_wavenumbers_cm-1": "135 149 248 322 518 557 860 915 957 2020 2060 2081", "structure_Å": "Si 1.33 1.43 1.71; Si 1.47 6.77 1.73; Si 6.17 2.68 1.70; Si 5.51 6.64 1.61; Si -0.30 4.17 2.25; Si 4.58 -0.08 2.24"}}], "denser_layers": "With 7 copies PET-MAD's relaxations left no such layer: a copy broke up (32 starts). DFT didn't try that count. So the last row is where the search ended, and a real layer may saturate before or after it.", "lower_structures": ["In rev-vdW-DF2, with 1 in the cell, a start in which a copy broke up ended 0.22 eV a cell lower, so that layer is at best metastable.", "In rev-vdW-DF2, with 2 in the cell, a start in which a copy broke up ended 0.49 eV a cell lower, so that layer is at best metastable.", "In rev-vdW-DF2, with 3 in the cell, a start in which a copy broke up ended 0.50 eV a cell lower, so that layer is at best metastable.", "In rev-vdW-DF2, with 4 in the cell, a start in which a copy broke up ended 0.49 eV a cell lower, so that layer is at best metastable.", "In rev-vdW-DF2, with 5 in the cell, a start in which a copy broke up ended 1.14 eV a cell lower, so that layer is at best metastable.", "In rev-vdW-DF2, with 6 in the cell, a start in which a copy broke up ended 2.08 eV a cell lower, so that layer is at best metastable."], "whether_the_methods_agree_on_further_copies": {"margin_eV": 0.05, "on_each_member's_sign": {"agree": 6, "disagree": 0}, "on_each_pair's_order": {"agree": 15, "disagree": 0}}, "run_times": ["a search for a fragment's layers with the learned potential PET-MAD (84 atoms): 1,282 s on 16 vCPUs (Intel Xeon).", "anneals by molecular dynamics, and relaxations with a learned potential, and not DFT, 6 runs (60 to 80 atoms): 96 to 207 s each on one shared H100.", "relaxations with a learned potential, and not DFT, 6 runs (60 to 80 atoms): 1 to 2 s each on one shared H100.", "rev-vdW-DF2 relaxation of a slab in our DFT code, 27 runs (56 to 80 atoms): 27 to 233 s each on 16 vCPUs (AMD EPYC, Intel Xeon).", "rev-vdW-DF2 single point on a slab in our DFT code, with a search for lower electronic states, 8 runs (56 to 80 atoms): 19 to 606 s each on 16 vCPUs (AMD EPYC, Intel Xeon).", "r²SCAN+rVV10 single point on a slab in our DFT code, with a search for lower electronic states, 7 runs (56 to 80 atoms): 112 to 361 s each on 16 vCPUs (AMD EPYC, Intel Xeon).", "optB88-vdW single point on a slab in our DFT code, with a search for lower electronic states, 7 runs (56 to 80 atoms): 33 to 132 s each on 16 vCPUs (AMD EPYC, Intel Xeon).", "RPBE single point on a slab in our DFT code, with a search for lower electronic states, 7 runs (56 to 80 atoms): 26 to 132 s each on 16 vCPUs (AMD EPYC, Intel Xeon).", "rev-vdW-DF2 force constants of an adsorbate by finite differences in our DFT code, 6 runs (60 to 80 atoms): 214 to 364 s each on 16 vCPUs (AMD EPYC, Intel Xeon)."]}